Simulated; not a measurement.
{"formula": "CaMnF4", "space_group": "P4/nbm", "property": "orbital make-up of the electronic states", "method": {"name": "r²SCAN+U (U = 1.7 eV on Mn), with Löwdin's projections of the states", "program": "our DFT code", "known_error": "In our tests on eleven compounds of Cr to Ni, VASP's U, which acts on other orbitals than our DFT code's, gave the d states 1 to 9 points more of the valence edge, in one made the lowest empty state another band's, and moved the d states' centre up by up to 0.4 eV and the anion's p down by up to 0.6 in the five where those were compared, while another choice of orbitals often changes a share by 10 to 60% of itself."}, "notes": ["Our DFT code projects the states on free atoms' orbitals, made orthogonal by Löwdin's method, and our own script averages over energy, so counts and shares are approximate.", "A shell's centre is the mean energy of the middle 80% of its filled states, over all its element's atoms, and its marks are the means around their 10% and 90% points. Its count includes its share of the bonds, so a formally empty shell has one too.", "What a shell has below the lowest energy that is counted, as in the 2s bands of N, O and F, is left out, so its count can be short.", "Energies are from the valence-band top, and states are counted down to −12 eV. A shell may have gaps between its marks, so its centre is a mean and needn't be a level. Weight in a distant band can pull a mark far out, and the centre too.", "The U lowers the filled states of the shell that it acts on and raises the empty ones, so these figures depend on its size.", "The shares of the highest filled and the lowest empty state are means over any states that are degenerate with them. Those within 0.3 eV can differ, since a flatter band nearby can outweigh that state.", "The empty d shell of Ca is projected on for the shares, and not for the counts.", "The d shell of Ca is wide enough to take in part of the neighbours' states, so its weight in the filled states can be too high.", "The remaining notes are on the crystal's structure and ground state.", "In our tests on five chlorides and bromides, the gap in r²SCAN with a U was up to 1.5 eV too narrow. We have tested no fluoride, whose gap may be several eV too narrow.", "r²SCAN+U can choose the wrong magnetic order, or give one to a crystal that really has none."], "caution": "Some of these results are doubtful; see the notes after them.", "structure": {"origin_choice": 2, "cell": {"a": 5.39, "c": 5.301}, "sites": [["Ca", "2a", 0.25, 0.25, 0], ["Mn", "2d", 0.75, 0.25, 0.5], ["F", "8m", 0.0399, 0.9601, 0.251]], "relaxed_in": "r²SCAN+U (U = 1.7 eV on Mn)", "starting_structure": "a calculated one from the Alexandria database"}, "values": {"filled_shells": {"Mn 3d": {"electrons_per_atom": 5.1, "centre_eV": -1.22, "lower_mark_eV": -4.4, "upper_mark_eV": -0.1}, "F 2p": {"electrons_per_atom": 5.8, "centre_eV": -3.5, "lower_mark_eV": -4.7, "upper_mark_eV": -2.2}}, "shares_within_0.3_eV_of_the_valence_band_top_percent": {"Mn 3d": 71, "F 2p": 27, "Ca 3d": 1, "the rest": 2}, "shares_within_0.3_eV_of_the_conduction_band_bottom_percent": {"F 2p": 3, "the rest": 97}, "shares_of_the_highest_filled_state_percent": {"Mn 3d": 68, "F 2p": 30, "the rest": 1}, "shares_of_the_lowest_empty_state_percent": {"F 2p": 1, "the rest": 98}}, "ground_state": {"method": "r²SCAN+U", "program": "our DFT code", "energy_above_hull_meV_per_atom": 13, "magnetic_order": "antiferromagnetic"}, "notes_on_the_results": {"notes": ["The rest of the states lies in shells that aren't named, such as most elements' outer s, or in no orbital, as between the atoms. At the conduction-band bottom it is so large that the named shells are a poor description. Most metals' empty p shells aren't projected on, so their neighbours' counts and shares take in part of that weight.", "The remaining notes are on the crystal's structure and ground state.", "The crystal's relaxation moved far from the starting structure.", "The crystal's relaxation began in space group Pnc2 with 12 atoms in the primitive cell, and ended within 0.03 Å of the higher symmetry of space group P4/nbm."]}, "run_times": {"this_property": ["Our DFT code, r²SCAN+U single point with density of states, 2 runs (12 atoms, 5×5×5 k-mesh, 11×11×11 k-mesh for the density of states, spin-polarised): 78 to 84 s each on 16 vCPUs (AMD EPYC).", "Of these, the runs added for the analysis of the shells (methods run: r²SCAN+U) used 22 vCPU-minutes.", "Of these, the runs added for the analysis of the band edges (methods run: r²SCAN+U) used 21 vCPU-minutes.", "A calculation may also rest on runs that weren't added for it."]}}